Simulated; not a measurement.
{"formula": "Sr2NiBiN", "space_group": "P4/mmm", "property": "band gap", "method": {"name": "HSE06, without phonons or spin–orbit coupling, but for the values that name the coupling", "program": "dft", "known_error": "In our tests HSE06 closed several narrow gaps, of up to 0.3 eV, and an optical one of 0.75 eV. A zero can also be false where the real crystal has a lower symmetry."}, "notes": ["The calculation keeps the crystal's symmetry, so it could miss a gap that needs orbitals or charges to order, or atoms to pair."], "values": {"band_gap_eV": 0.0, "band_gap_with_spin_orbit_eV": 0.0}, "structure": {"cell": {"a": 5.752, "c": 3.551}, "sites": [["Sr", "2e", 0, 0.5, 0.5], ["Ni", "1a", 0, 0, 0], ["Bi", "1c", 0.5, 0.5, 0], ["N", "1b", 0, 0, 0.5]], "relaxed_in": "r²SCAN", "starting_structure": "a calculated one from the Alexandria database"}, "ground_state": {"method": "r²SCAN", "program": "dft", "energy_above_hull_meV_per_atom": 78, "band_gap_eV": 0.0, "band_gap_with_spin_orbit_eV": 0.0, "magnetic_order": "none"}, "notes_on_the_results": {"notes": ["When HSE06 is made self-consistent with spin–orbit coupling, there is still no gap."]}, "run_times": {"this_property": ["HSE06 single point with band energies (5 atoms, 128 k-points, bands at 5 k-points): 17 s on 16 vCPUs (AMD EPYC).", "HSE06 single point (5 atoms, 128 k-points): 15 s on 16 vCPUs (Intel Xeon).", "r²SCAN+SOC single point with band energies (5 atoms, 216 k-points, with a search for the band edges over many further k-points): 9 s on 16 vCPUs (AMD EPYC).", "HSE06+SOC single point with band energies (5 atoms, 128 k-points, bands at 1 k-point): 69 s on 16 vCPUs (AMD EPYC).", "Together these used 29 vCPU-minutes."]}}